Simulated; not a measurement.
{"formula": "In3VO6", "space_group": "R-3", "property": "vacancy", "of": {"defect": "O vacancy", "charge": 0}, "method": {"name": "r²SCAN+U (U = 1 eV on V) supercell, relaxed in a fixed cell", "program": "dft", "known_error": ""}, "notes": ["Only the neutral defect was calculated, though in a crystal with a gap a charged one may cost less.", "An element's sites are numbered in the order in which the structure lists them.", "The remaining notes are on the crystal's structure and ground state.", "In our tests on oxides, the gap in r²SCAN with a U missed measured ones by 0.5 eV on average, and was about as often too wide as too narrow.", "r²SCAN+U can choose the wrong magnetic order, or give one to a crystal that really has none."], "caution": "Some of these results are doubtful; see the notes after them.", "values": {"formation_energy_with_its_atom_put_in_its_element_eV": null, "element_as": null, "change_of_net_moment_muB": null}, "structure": {"cell": {"a": 9.013, "c": 10.575}, "sites": [["In", "18f", 0.0421, 0.2676, 0.2061], ["V", "3a", 0, 0, 0], ["V", "3b", 0, 0, 0.5], ["O", "18f", 0.0246, 0.2061, 0.4023], ["O", "18f", 0.0261, 0.186, 0.8807]], "relaxed_in": "r²SCAN+U (U = 1 eV on V)", "starting_structure": "a calculated one from the Alexandria database"}, "ground_state": {"method": "r²SCAN+U", "program": "dft", "energy_above_hull_meV_per_atom": 31, "magnetic_order": "ferromagnetic", "kind_of_order_is_decided_in_this_method": false}, "notes_on_the_results": {"notes": ["Another defect let the crystal relax to a form that is 3 meV per atom lower, so the crystal is unstable at 0 K.", "Its energy isn't settled. It changes how the orbitals are filled over 5.1 Å away, so the supercell has left the crystal's state. In a supercell of 80 atoms that repeats every 10.6 Å, the calculation gave 4.52 eV for the vacancy on O1, against O₂'s fitted energy. The vacancy is set against the supercell relaxed without it, which lies 0.19 eV under the undistorted crystal. A lone vacancy's energy in this crystal may be very different, so nothing here counts as a value. A learned potential (PET-OMat) gave DFT its first guess.", "The remaining notes are on the crystal's structure and ground state.", "The magnetic order is undecided, since the lowest states are too close to rank with confidence.", "The gap depends on the order: in r²SCAN+U and on the same k-points, another state, with a net moment of 1.0 μB per formula unit, has a gap that is 0.13 eV wider."]}, "run_times": {"this_property": ["The learned potential PET-OMat, relaxations of a supercell with a vacancy (79 atoms, 2 defect positions): 45 s on 16 vCPUs (AMD EPYC).", "r²SCAN+U relaxation in a fixed cell, 7 runs (3×3×3 k-mesh, spin-polarised): from 13 min (79 atoms, 8 steps) to 26 min (79 atoms, 6 steps) on 16 vCPUs, summing to 2.4 h.", "r²SCAN+U single point, 2 runs (20 atoms, spin-polarised): 22 s (108 k-points) and 36 s (6×6×6 k-mesh) on 4 vCPUs (Intel Xeon).", "r²SCAN+U single point, 3 runs (54 k-points, spin-polarised): from 4.2 min (79 atoms) to 12 min (80 atoms) on 16 vCPUs (AMD EPYC), summing to 21 min.", "Together these used 44 vCPU-hours.", "Its runs, timed or not, include those on the perfect crystal, but not any shared ones behind its element's energy."]}}